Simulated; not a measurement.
{"formula": "SrSnSe2", "space_group": "Cm", "property": "Seebeck coefficient against doping and temperature", "of": {"carriers": "holes"}, "method": {"name": "Boltzmann equation at a constant relaxation time, on r²SCAN's bands with spin–orbit coupling and without rVV10", "program": "The DFT code and BoltzTraP2 26.3.1", "known_error": "In our tests on 18 doped crystals with gaps under 1 eV in r²SCAN, it missed 76 measured coefficients by 24 μV/K in the median, and nine in ten by under 100."}, "notes": ["BoltzTraP2 interpolated the bands from 477 k-points that symmetry leaves distinct, and misses further points near the edges by about 6 meV.", "The undoped values hang on the gap, and the coefficient above all on the assumption that electrons and holes have the same relaxation time. At 300 K they hold only for a perfect crystal, since a real one's defects can outnumber so few carriers.", "Each mass is that of one parabolic band with as many holes and the same conductivity or Seebeck coefficient. Those are of the holes alone, and count the undoped crystal's own among them.", "The values without an axis are for grains of all orientations side by side. In so low a symmetry the axes are the conductivity's principal ones, which are found anew at each doping and temperature.", "While one sign of carrier conducts, the coefficient depends on how the relaxation time changes with energy, and not on its length. The second set of values has scattering in proportion to the density of states, which in doped crystals missed measurements by more, nearly always falling short, and sometimes had the wrong sign.", "Doping only moves the Fermi level in the static crystal's bands, which is crude at 10²¹ per cm³. Phonon drag and polarons are left out, and whether the crystal can be so doped or so heated isn't calculated."], "caution": "Some of these results are doubtful; see the notes after them.", "structure": {"cell": {"a": 6.189, "b": 6.137, "c": 6.192, "beta": 89.62}, "sites": [["Sr", "2a", 0, 0, 0], ["Sn", "2a", 0.4827, 0, 0.5201], ["Se", "2a", 0.0305, 0, 0.5023], ["Se", "2a", 0.4986, 0, 0.9703]], "relaxed_in": "r²SCAN+rVV10", "starting_structure": "a calculated one from the Alexandria database"}, "values": {"net_doping_per_cm3": [1e+18, 1e+19, 1e+20, 1e+21], "seebeck_coefficient_microvolt_per_K": {"300 K": [326, 140, 49, null], "600 K": [407, 231, 111, null], "900 K": [165, 301, 171, null]}, "seebeck_coefficient_with_scattering_by_density_of_states_microvolt_per_K": {"300 K": [288, 99, 3, null], "600 K": [348, 163, 18, null], "900 K": [189, 207, 50, null]}, "seebeck_coefficient_by_axis_microvolt_per_K": {"best conducting": {"300 K": [326, 142, 54, null], "600 K": [408, 237, 120, null], "900 K": [122, 309, 182, null]}, "second": {"300 K": [322, 135, 43, null], "600 K": [404, 219, 97, null], "900 K": [152, 288, 159, null]}, "third": {"300 K": [333, 143, 47, null], "600 K": [408, 232, 104, null], "900 K": [288, 299, 158, null]}}, "conductivity_over_relaxation_time_1e18_per_ohm_m_s": {"300 K": [0.16, 1.6, 12, null], "600 K": [0.15, 1.4, 11, null], "900 K": [0.31, 1.2, 10, null]}, "conductivity_over_relaxation_time_by_axis_1e18_per_ohm_m_s": {"best conducting": {"300 K": [0.22, 2.2, 17, null], "600 K": [0.21, 2.0, 17, null], "900 K": [0.49, 1.9, 16, null]}, "second": {"300 K": [0.15, 1.4, 9.2, null], "600 K": [0.13, 1.2, 8.5, null], "900 K": [0.23, 1.0, 7.7, null]}, "third": {"300 K": [0.11, 1.1, 8.2, null], "600 K": [0.1, 1.0, 7.8, null], "900 K": [0.2, 0.88, 7.1, null]}}, "undoped_seebeck_coefficient_microvolt_per_K": {"300 K": 40, "600 K": 15, "900 K": 1}, "undoped_seebeck_coefficient_with_scattering_by_density_of_states_microvolt_per_K": {"300 K": 279, "600 K": 150, "900 K": 84}, "undoped_seebeck_coefficient_by_axis_microvolt_per_K": {"best conducting": {"300 K": -136, "600 K": -74, "900 K": -52}, "second": {"300 K": 118, "600 K": -3, "900 K": -30}, "third": {"300 K": 423, "600 K": 286, "900 K": 205}}, "undoped_conductivity_over_relaxation_time_1e18_per_ohm_m_s": {"300 K": 8.5e-05, "600 K": 0.03, "900 K": 0.28}, "undoped_conductivity_over_relaxation_time_by_axis_1e18_per_ohm_m_s": {"best conducting": {"300 K": 0.00014, "600 K": 0.049, "900 K": 0.46}, "second": {"300 K": 6.1e-05, "600 K": 0.023, "900 K": 0.22}, "third": {"300 K": 5.3e-05, "600 K": 0.018, "900 K": 0.15}}, "undoped_carriers_of_each_sign_per_cm3": {"300 K": 280000000000000.0, "600 K": 1.1e+17, "900 K": 1.1e+18}, "fermi_level_below_the_valence_band_top_eV": {"300 K": [-0.04, 0.05, 0.24, null], "600 K": [-0.13, 0.01, 0.21, null], "900 K": [-0.21, -0.06, 0.17, null]}, "conductivity_mass_in_electron_masses": {"300 K": [0.18, 0.18, 0.24, null], "600 K": [0.19, 0.2, 0.25, null], "900 K": [0.23, 0.23, 0.27, null]}, "seebeck_mass_in_electron_masses": {"300 K": [0.27, 0.26, 0.36, null], "600 K": [0.28, 0.29, 0.44, null], "900 K": [0.36, 0.38, 0.53, null]}, "highest_power_factor_over_relaxation_time_1e10_W_per_m_K2_s": {"300 K": 11, "600 K": 31, "900 K": 55}, "doping_at_that_power_factor_per_cm3": {"300 K": 5e+20, "600 K": 6e+20, "900 K": 6e+20}, "seebeck_coefficient_at_that_power_factor_microvolt_per_K": {"300 K": 50, "600 K": 82, "900 K": 106}, "with_a_coefficient_of_at_least_100_microvolt_per_K": {"highest_power_factor_over_relaxation_time_1e10_W_per_m_K2_s": {"300 K": 3.1, "600 K": 23}, "doping_at_that_power_factor_per_cm3": {"300 K": 9e+18, "600 K": 2e+20}, "seebeck_coefficient_at_that_power_factor_microvolt_per_K": {"300 K": 145, "600 K": 100}}, "gap_of_these_bands_eV": 0.51}, "ground_state": {"method": "r²SCAN+rVV10", "program": "dft", "energy_above_hull_meV_per_atom": 18, "magnetic_order": "none"}, "notes_on_the_results": {"notes": ["The undoped crystal's own electrons and holes change the coefficient by 10 μV/K or more up to 10¹⁸ per cm³ at 600 K and up to 10¹⁹ at 900 K, and the second set's often at heavier doping and lower temperature too. Those values hang on the gap, and on giving electrons and holes the same relaxation time. r²SCAN usually makes a gap too narrow. HSE06 gives these bands a gap of 0.62 eV.", "The bands have a gap of 0.51 eV, against a gap of 0.57 eV without spin–orbit coupling.", "Within 0.3 eV of their top, the valence bands have maxima at the zone-boundary point k = (0.5, 0.5, 0.5) (2 valleys). Here k is in the reciprocal axes of the conventional cell. Valleys with a barrier of under 15 meV between them count as one.", "A null Seebeck coefficient at one doping is where the Fermi level would lie over 0.5 eV beyond the gap, which wasn't calculated.", "The highest power factor is sought among the dopings of 10¹⁷ to 10²¹ per cm³ that give the coefficient the carriers' own sign, and leave the Fermi level within 0.5 eV of the gap. At 300 and 600 K its coefficient is under 100 μV/K in size, so the carriers' own conduction of heat would leave a poor thermoelectric.", "The remaining notes are on the crystal's structure and ground state.", "At its size, the gap in r²SCAN+rVV10 is typically 20 to 40% too narrow, by our tests, and can be under half the real one."]}, "run_times": {"this_property": ["r²SCAN single point, 2 runs (4 atoms): 5 s (72 k-points) and 12 s (300 k-points) on 4 vCPUs (AMD EPYC).", "r²SCAN single point with band energies, 2 runs (4 atoms, 192 k-points): 8 s (bands at 7 k-points) and 16 s (bands at 242 k-points) on 4 vCPUs (AMD EPYC).", "r²SCAN+SOC single point with band energies, 3 runs (4 atoms, 150 k-points): from 14 s (bands at 225 k-points) to 21 s (bands at 186 k-points) on 16 vCPUs (AMD EPYC), summing to 50 s.", "BoltzTraP2, band interpolation and Boltzmann transport (4 atoms, 8 bands, 477 irreducible k-points): 7 s on 4 vCPUs (AMD EPYC).", "BoltzTraP2, band interpolation and search for valleys (4 atoms, 8 bands, 477 irreducible k-points): 5 s on 4 vCPUs (AMD EPYC).", "Together these used 17 vCPU-minutes."]}}